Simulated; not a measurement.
{"formula": "BaPd2S4", "space_group": "P2_1/m", "property": "point defect", "of": {"defect": "interstitial H"}, "method": {"name": "DD-RSH-CAM supercell at one k-point, with the atoms held where r²SCAN left them after a search in PBEsol, and corrected for its size", "program": "VASP 6.6.1, with our DFT code for the band gap and the permittivities, and pydefect 0.10.1 for the correction", "known_error": "This sort of defect wasn't checked systematically, but donors' levels deeper than 0.1 eV were 0.4 eV from measured ones on average, and anion vacancies' 0.2 eV."}, "notes": ["Charges from +1 to −1 were calculated, in a supercell of 56 atoms whose images lie 10.5 Å apart. There, at one mean-value k-point, away from Γ, VASP relaxed 13 defect structures with PBEsol, and then, with r²SCAN, the best at each charge that the defect held. A relaxation stops, often at its first step in the second functional, once it is predicted to gain under 4 meV more in the first or 8 meV in the second, and that gain is counted. One that runs out of steps may have up to 50 meV left. The size correction (after Kumagai and Oba) uses a static permittivity of 12.5 to 15.5 by axis.", "VASP then ran DD-RSH-CAM on four of the defect's structures and on the perfect cell, with the atoms held. Those are the states that were stable in r²SCAN or might become so, and the hybrid hasn't tested any other charge. The valence-band top is the perfect cell's highest level, moved by r²SCAN's step from its k-point to the true top, and the gap of 2.0 eV is DD-RSH-CAM's by our DFT code. DD-RSH-CAM's share of exact exchange falls from 100% at short range to 11% at long range, which is the inverse of the crystal's electronic permittivity, and is half way between at 0.4 Å. Where a band edge is made of d levels whose shell isn't full, DD-RSH-CAM's gap can be far too wide: by 1 to 3 eV in the monoxides from MnO to NiO (Liu et al., 2020, J. Phys.: Condens. Matter 32, 015502). In our tests it is 0.7 eV too wide in TiO₂, whose shell is empty, and in LiCoO₂, whose cobalt has no moment, it is 6.5 eV where HSE06 gives 4.2.", "Only its likeliest places were calculated, so a lower one may have been missed. Only the nearest neighbours are listed, so longer bonds may be left out."], "caution": "Some of these results are doubtful; see the notes after them.", "values": {"host_band_gap_eV": 2.05, "stable_charges": [1, -1], "transition_levels": [{"charges": "+1/-1", "above_valence_band_eV": 1.5, "below_conduction_band_eV": 0.55}]}, "structure": {"cell": {"a": 6.753, "b": 6.82, "c": 7.269, "beta": 110.05}, "sites": [["Ba", "2e", 0.285, 0.25, 0.4945], ["Pd", "2a", 0, 0, 0], ["Pd", "2e", 0.517, 0.25, 0.0109], ["S", "2e", 0.0263, 0.25, 0.7876], ["S", "2e", 0.7964, 0.25, 0.5094], ["S", "4f", 0.3675, 0.0046, 0.1443]], "relaxed_in": "r²SCAN", "starting_structure": "a calculated one from the Materials Project"}, "ground_state": {"method": "r²SCAN", "program": "our DFT code", "energy_above_hull_meV_per_atom": 0, "magnetic_order": "none"}, "notes_on_the_results": {"notes": ["As the Fermi level rises through the gap, the defect's charge goes from +1 to −1. (+1/−1) lies 1.50 eV above the valence-band top and 0.55 eV below the conduction-band bottom. It takes more than one electron at once (negative U), and there the charge 0 lies 0.22 eV higher.", "Counting from the valence-band top, the study from r²SCAN's energies, in HSE06's gap of 1.8 eV, has (+1/−1) at 1.27 eV. That puts (+1/−1) 0.52 eV below HSE06's conduction-band bottom.", "At a charge of +1, it has 1 S at 1.36 Å. At a charge of −1, it has 1 S at 1.40 Å.", "Not every starting structure settled in the search for a distortion that traps an electron at a charge of +1, so a lower state at a charge of 0 may have been missed.", "The remaining notes are on the crystal's structure and ground state.", "At its size, the gap in r²SCAN is typically 20 to 40% too narrow, by our tests, and can be under half the real one."]}, "run_times": {"this_property": ["Our DFT code, r²SCAN DFPT permittivity and Born charges with their ground state (14 atoms, 72 k-points, further k-points of its own for the field's response): 42 s on 16 vCPUs (AMD EPYC).", "Our DFT code, RPA@r²SCAN dielectric matrix at one q-point with its ground state (14 atoms, 2 k-points, 1,312 empty bands, 150 eV screening cutoff): 28 s on 16 vCPUs (AMD EPYC).", "Our DFT code, DD-RSH-CAM single point (14 atoms, 48 k-points): 4.1 min on 16 vCPUs (AMD EPYC).", "Our DFT code, DD-RSH-CAM's screened stand-in single point with band energies (14 atoms, 48 k-points, bands at 3 k-points): 4.8 min on 16 vCPUs (AMD EPYC).", "Our DFT code, r²SCAN single point (14 atoms, 36 k-points): 8 s on 4 vCPUs (AMD EPYC).", "Our DFT code, HSE06 single point with band energies (14 atoms, 48 k-points, bands at 3 k-points): 3.5 min on 16 vCPUs (AMD EPYC).", "Our DFT code, r²SCAN single point with band energies (14 atoms, 72 k-points, bands at 4 k-points): 13 s on 4 vCPUs (AMD EPYC).", "Our DFT code, r²SCAN DFPT Γ-point phonons, permittivity and Born charges with their ground state (14 atoms, 72 k-points, further k-points of its own for the field's response): 58 s on 16 vCPUs (AMD EPYC).", "pydefect, finite-size charge corrections, 22 runs: 2 to 3 s each on 4 vCPUs (AMD EPYC), summing to 46 s.", "Its runs, timed or not, include those on the perfect crystal, and the semilocal search for the defect's structures."]}}